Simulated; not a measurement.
{"formula": "HoAu2", "space_group": "I4/mmm", "property": "relaxed structure and ground state", "method": {"name": "PBEsol", "program": "VASP 6.6.1", "in_general": "The crystal is relaxed with density functional theory in VASP, a plane-wave PAW code, using PBEsol, a GGA functional, with spin. DFT starts from a learned potential's guess (PET-MAD or PET-OMat) where that lies near the starting structure, and from the starting structure too where the guess goes far. A few collinear magnetic orders are tried wherever a moment survives, and the relaxation keeps the starting symmetry unless such an order lowers it. All this is at 0 K, for perfectly ordered crystals, without zero-point energy, spin–orbit coupling, a Hubbard U or long-range dispersion forces. VASP gives the energies, forces and stresses, and our own optimiser moves the atoms and the cell, with the stress corrected for the finite cutoff.", "caveats": ["Holding 4f in the core can leave false steps in formation energy against La and Lu, which keep it in the valence. We haven't measured them in PBEsol. A frozen 4f shell overstates the lanthanides' contraction. In our r²SCAN tests against measured cells, insulators' volumes were typically 2% too large with Pr or Nd and 1 to 2% too small with Dy to Tm, against 0.5% too large with Y, La or Lu.", "Our PAW files hold the 4f electrons of Ho in the core, as those of a trivalent ion, so its 4f moments and levels are left out unless a method treats that shell by name."]}, "notes": ["Ho is calculated as trivalent, with its 4f electrons held in the core, so their moment and levels are left out.", "Holding 4f in the core can leave false steps in formation energy against La and Lu, which keep it in the valence. We haven't measured them in PBEsol. A frozen 4f shell overstates the lanthanides' contraction. In our r²SCAN tests against measured cells, insulators' volumes were typically 2% too large with Pr or Nd and 1 to 2% too small with Dy to Tm, against 0.5% too large with Y, La or Lu."], "values": {"volume_Å3_per_atom": 19.86, "density_g_per_cm3": 15.57, "formation_energy_eV_per_atom": -0.896, "band_gap_eV": 0.0, "magnetic_order_without_4f_moments": "none"}, "structure": {"cell": {"a": 3.662, "c": 8.888}, "sites": [["Ho", "2a", 0, 0, 0], ["Au", "4e", 0, 0, 0.3344]], "relaxed_in": "PBEsol", "starting_structure": "a measured one from the Crystallography Open Database", "before_relaxation": {"space_group": "I4/mmm", "cell": {"a": 3.677, "c": 8.94}, "sites": [["Ho", "2a", 0, 0, 0], ["Au", "4e", 0, 0, 0.333]]}}, "measured": ["Measured at an unlisted temperature: a = 3.677 Å and c = 8.940 Å (Atoji, The Journal of Chemical Physics, 1972; COD 1510419). The relaxed volume is 1.4% smaller. In the measured cell, the relaxed fractional coordinates put every atom within 0.02 Å of its measured place."], "notes_on_the_results": {"notes": ["Relaxed HoAu₂: space group I4/mmm, 3 atoms in the primitive cell, 19.86 Å³ per atom, 15.57 g/cm³", "Neighbours: Ho has 10 Au (2 at 2.97 and 8 at 2.98 Å) and 4 Ho at 3.66 Å. Au has 5 Au (1 at 2.94 and 4 at 2.99 Å) and 5 Ho (1 at 2.97 and 4 at 2.98 Å).", "Formation energy: −0.896 eV per atom, from hcp Ho (space group P6_3/mmc) and fcc Au (space group Fm-3m).", "Magnetism: no moments. No lower state came from starting with parallel spins. Ho's 4f moment is left out, since its 4f electrons are held in the core.", "Band gap (PBEsol): none, so it is a metal. The density of states at the Fermi level, averaged over about 0.1 eV, is 0.33 per eV per atom."]}, "run_times": {"this_calculation": ["VASP, PBEsol single point, 3 runs (3 atoms, light settings): from 10 s (400 k-points) to 21 s (400 k-points, spin-polarised) on 16 vCPUs, summing to 44 s.", "The learned potential PET-OMat, finite-difference Hessian to precondition DFT's relaxation, 2 runs (3 atoms): 10 s each on 4 vCPUs (AMD EPYC).", "VASP, PBEsol relaxation, 2 runs (3 atoms, 3 steps): 27 s (400 k-points) and 76 s (1,944 k-points) on 16 vCPUs.", "VASP, PBEsol single point with band energies (3 atoms, 864 k-points, bands at 172 k-points): 25 s on 16 vCPUs (AMD EPYC).", "Together these used 47 vCPU-minutes."]}}